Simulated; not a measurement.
{"series": "Core levels of the products of the adsorption of Cl2 on monoclinic ZrO₂(-111)", "what_changes": "how the surface is ended", "about": "These values are gathered from the members' own records, and the series may have further members that aren't given here. A pair of members is compared in the methods that have both. The methods disagree on it if two put it in opposite orders, each by more than any stated margin, and it's otherwise too close to tell if one is within that margin. Signs are counted likewise. A percentage is null where the mean size is within the margin. Agreement between methods doesn't show that they're right.", "quantities": [{"quantity": "Cl 2p3/2 binding energy from the clean face's vacuum level, in eV", "methods_and_checks": ["Plane-wave PAW DFT in VASP 6.6.1, as the difference of total energies with and without a core hole, corrected on a surface for the hole's periodic images. Each functional takes the same structure, which r²SCAN+rVV10 in our DFT code relaxed, mostly from a learned potential's proposal. Each element's binding energies are tied to one measured line, so the functionals' agreement on their size shows little, and it's their changes between members that test them. The runs have a frozen core, and on our test molecules r²SCAN's 2p shifts of Al, Si, P and S were on average 6 to 7% larger than all-electron PySCF's, by up to 0.6 eV, and some metals' were off by as large a share or more. A small shift whose initial- and final-state parts nearly cancel can be off by a larger one. A member with unlike atoms of an element gives the sort that its note names. Unless the quantity names an element, that atom can be of another element from one member to the next, as the one that binds comes first. Outside metals each face has its own zero, its vacuum level, so a change of binding energy between faces includes that of their potentials, and spectra wouldn't show it as it stands. Members can differ in their site and coverage, and their own records have the known errors."], "members": [{"member": "bare monoclinic ZrO₂(-111)", "note": "2p3/2 of Cl, bonded to 2 Zr of the surface; its sort is unchecked against measurements", "r²SCAN": 203.23, "HSE06": 203.25, "PBEsol": 203.31}, {"member": "hydroxylated monoclinic ZrO₂(-111), with 4.5 bridging OH per nm²", "note": "2p3/2 of Cl, bonded to Zr of the surface; its sort is unchecked against measurements", "r²SCAN": 202.6, "HSE06": 202.58, "PBEsol": 202.69}], "agreement": {"margin": 0.1, "all methods": {"on_each_member's_sign": {"agree": 2, "disagree": 0}, "on_each_pair's_order": {"agree": 1, "disagree": 0}}, "HSE06 against r²SCAN": {"on_each_member's_sign": {"agree": 2, "disagree": 0}, "on_each_pair's_order": {"agree": 1, "disagree": 0}, "mean_difference": 0.0, "mean_absolute_difference_as_percent_of_the_mean_size": 0.0, "mean_absolute_difference_in_changes_between_members_as_percent_of_their_mean_size": 6.3}, "PBEsol against r²SCAN": {"on_each_member's_sign": {"agree": 2, "disagree": 0}, "on_each_pair's_order": {"agree": 1, "disagree": 0}, "mean_difference": 0.085, "mean_absolute_difference_as_percent_of_the_mean_size": 0.0, "mean_absolute_difference_in_changes_between_members_as_percent_of_their_mean_size": 1.6}}}, {"quantity": "shift from free Cl2's Cl bonded to Cl, in eV", "methods_and_checks": ["Plane-wave PAW DFT in VASP 6.6.1, as the difference of total energies with and without a core hole, corrected on a surface for the hole's periodic images. Each functional takes the same structure, which r²SCAN+rVV10 in our DFT code relaxed, mostly from a learned potential's proposal. Each element's binding energies are tied to one measured line, so the functionals' agreement on their size shows little, and it's their changes between members that test them. The runs have a frozen core, and on our test molecules r²SCAN's 2p shifts of Al, Si, P and S were on average 6 to 7% larger than all-electron PySCF's, by up to 0.6 eV, and some metals' were off by as large a share or more. A small shift whose initial- and final-state parts nearly cancel can be off by a larger one. A member with unlike atoms of an element gives the sort that its note names. Unless the quantity names an element, that atom can be of another element from one member to the next, as the one that binds comes first. Outside metals each face has its own zero, its vacuum level, so a change of binding energy between faces includes that of their potentials, and spectra wouldn't show it as it stands. Members can differ in their site and coverage, and their own records have the known errors."], "members": [{"member": "bare monoclinic ZrO₂(-111)", "note": "2p3/2 of Cl, bonded to 2 Zr of the surface; counted from free Cl2's Cl bonded to Cl; its sort is unchecked against measurements", "r²SCAN": -4.69, "HSE06": -4.64, "PBEsol": -4.6}, {"member": "hydroxylated monoclinic ZrO₂(-111), with 4.5 bridging OH per nm²", "note": "2p3/2 of Cl, bonded to Zr of the surface; counted from free Cl2's Cl bonded to Cl; its sort is unchecked against measurements", "r²SCAN": -5.32, "HSE06": -5.31, "PBEsol": -5.22}], "agreement": {"margin": 0.1, "all methods": {"on_each_member's_sign": {"agree": 2, "disagree": 0}, "on_each_pair's_order": {"agree": 1, "disagree": 0}}, "HSE06 against r²SCAN": {"on_each_member's_sign": {"agree": 2, "disagree": 0}, "on_each_pair's_order": {"agree": 1, "disagree": 0}, "mean_difference": 0.03, "mean_absolute_difference_as_percent_of_the_mean_size": 0.6, "mean_absolute_difference_in_changes_between_members_as_percent_of_their_mean_size": 6.3}, "PBEsol against r²SCAN": {"on_each_member's_sign": {"agree": 2, "disagree": 0}, "on_each_pair's_order": {"agree": 1, "disagree": 0}, "mean_difference": 0.095, "mean_absolute_difference_as_percent_of_the_mean_size": 1.9, "mean_absolute_difference_in_changes_between_members_as_percent_of_their_mean_size": 1.6}}}, {"quantity": "shift from the substrate's own line, of a surface atom that the species has changed, in eV", "methods_and_checks": ["Plane-wave PAW DFT in VASP 6.6.1, as the difference of total energies with and without a core hole, corrected on a surface for the hole's periodic images. Each functional takes the same structure, which r²SCAN+rVV10 in our DFT code relaxed, mostly from a learned potential's proposal. Each element's binding energies are tied to one measured line, so the functionals' agreement on their size shows little, and it's their changes between members that test them. The runs have a frozen core, and on our test molecules r²SCAN's 2p shifts of Al, Si, P and S were on average 6 to 7% larger than all-electron PySCF's, by up to 0.6 eV, and some metals' were off by as large a share or more. A small shift whose initial- and final-state parts nearly cancel can be off by a larger one. A member with unlike atoms of an element gives the sort that its note names. Unless the quantity names an element, that atom can be of another element from one member to the next, as the one that binds comes first. Outside metals each face has its own zero, its vacuum level, so a change of binding energy between faces includes that of their potentials, and spectra wouldn't show it as it stands. Members can differ in their site and coverage, and their own records have the known errors."], "members": [{"member": "bare monoclinic ZrO₂(-111)", "note": "3d5/2 of surface Zr bonded to 6 O, and to Cl of the species; its sort is unchecked against measurements", "r²SCAN": 0.08, "HSE06": 0.08, "PBEsol": 0.07}, {"member": "hydroxylated monoclinic ZrO₂(-111), with 4.5 bridging OH per nm²", "note": "3d5/2 of surface Zr bonded to 6 O, and to Cl of the species; the mean of 1 at -0.30 and 1 at 0.05 in r²SCAN; its sort is unchecked against measurements", "r²SCAN": -0.12, "HSE06": -0.12, "PBEsol": -0.11}], "agreement": {"margin": 0.1, "all methods": {"on_each_member's_sign": {"agree": 1, "disagree": 0, "too_close_to_tell": 1}, "on_each_pair's_order": {"agree": 1, "disagree": 0}}, "HSE06 against r²SCAN": {"on_each_member's_sign": {"agree": 1, "disagree": 0, "too_close_to_tell": 1}, "on_each_pair's_order": {"agree": 1, "disagree": 0}, "mean_difference": 0.0, "mean_absolute_difference_as_percent_of_the_mean_size": null, "mean_absolute_difference_in_changes_between_members_as_percent_of_their_mean_size": 0.0}, "PBEsol against r²SCAN": {"on_each_member's_sign": {"agree": 1, "disagree": 0, "too_close_to_tell": 1}, "on_each_pair's_order": {"agree": 1, "disagree": 0}, "mean_difference": 0.0, "mean_absolute_difference_as_percent_of_the_mean_size": null, "mean_absolute_difference_in_changes_between_members_as_percent_of_their_mean_size": 10.0}}}]}